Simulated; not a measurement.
{"material": "amorphous Zr₆₄Al₃₆ oxide", "family": "amorphous high-κ oxides", "design": {"base": "Zr", "second": "Al", "second_percent": 36, "third": null, "third_percent": 0, "fourth": null, "fourth_percent": 0, "nitrogen": 0}, "nominal_atomic_percent": {"Al": 12.77, "O": 64.54, "Zr": 22.7}, "method": "One cell of this glass, which learned potentials quenched from the melt and DFT then relaxed. One cell's values scatter about the glass's. Springs kept the hot anions from pairing. So fast a quench leaves more disorder than a real glass has, and the composition may really crystallise or unmix. VASP then calculated the cells in r²SCAN+rVV10 at one k-point, without spin. A cell counts as relaxed if no force is over 0.15 eV/Å. A learned potential proposes how the ions follow a strain or a field, and directions in which it slides are pinned. That can leave one cell's modulus a fifth too high. The moduli are Voigt's averages, an upper bound. Neighbours are counted within 1.32 times the cation's usual distance to its three nearest anions, and their means are over the cations. The mean bond length averages each kind of bond's median. The formation energy is from the elements' crystals and molecules, whose runs had their own cutoff and k-meshes, with no correction. The electrons' responses are plain r²SCAN's. The spectrum is of independent electrons on a finer mesh, with the empty bands raised by HSE06's shift. Tauc's line is fitted where α is 30,000 to 200,000 per cm, and no gap is given where it ends well below the cells' lowest transitions. The index is at 633 nm, from ε∞ in a finite field, with that spectrum's dispersion.", "check_against_measurements": {"summary": "Against measurements on dense films and bulk glasses of oxides and oxynitrides, this method's mean error, and its root-mean-square error in a change, were: density 1% low and 5% (45 cases); Young's modulus 18% low and 21% (29 cases); index 1% high and 3% (34 cases); dielectric constant κ 3% low and 37% (76 cases); Tauc gap 13% low and 23% (31 cases, and 1 with no value). Over amorphous materials of all sorts, they were 1% high and 2% for 50 bond lengths, and 1% high and 13% for 53 coordination numbers. No formation energy or thermal conductivity was compared.", "properties": {"density": {"bar": "met", "least_change_taken_as_resolved": "12%"}, "Young's modulus": {"bar": "missed, with an error in a change of 21% (23% among films), against a bar of 11% and 64% for predicting no change", "least_change_taken_as_resolved": "26%"}, "refractive index": {"bar": "missed, with an error in a change of 4.1% among films, against a bar of 3.5% and 19% for predicting no change", "least_change_taken_as_resolved": "7%"}, "dielectric constant κ": {"bar": "missed, with an error in a change of 37% (45% among films), against a bar of 15% and 90% for predicting no change", "least_change_taken_as_resolved": "57%"}, "Tauc gap": {"bar": "missed, with an error in a change of 23%, against a bar of 9% and 39% for predicting no change", "least_change_taken_as_resolved": "26%"}, "mean bond length": {"bar": "missed, with an error in a change of 2.7% among films, against a bar of 2% and 22% for predicting no change", "least_change_taken_as_resolved": "4%"}, "mean coordination number": {"bar": "missed, with an error in a change of 13% (15% among films), against a bar of 10% and 69% for predicting no change", "least_change_taken_as_resolved": "17%"}}}, "known_limit": "In the comparison with measurements, five of nine films with much La or Zr had a calculated κ of 1.6 to 1.8 times the measured one, though two of LaLuO₃ had a third too little. So a rise in κ that comes from adding either may not be real.", "atoms_in_the_cell": {"Al": 12, "O": 62, "Zr": 22}, "density_g_per_cm3": 4.755, "youngs_modulus_gpa": 126.275, "mean_coordination": 5.735, "mean_bond_length_angstrom": 2.033, "formation_energy_ev_per_atom": -3.512, "static_dielectric_constant": 17.484, "refractive_index": 2.026, "tauc_gap_ev": 5.49, "bulk_modulus_gpa": 117.832, "shear_modulus_gpa": 47.781, "electronic_dielectric_constant": 3.985, "hse06_gap_between_levels_at_gamma_ev": 5.231, "failures": [], "structure_from_the_learned_potential": {"cubic_cell_side_angstrom": 10.513, "positions_angstrom": {"Al": [[2.548, 3.527, 9.899], [1.115, 0.957, 0.952], [5.16, 5.101, 8.253], [5.746, 8.158, 7.182], [2.089, 0.99, 5.067], [3.14, 1.432, 7.77], [6.571, 5.907, 5.559], [9.165, 0.499, 5.001], [8.553, 3.815, 5.222], [7.659, 2.946, 8.073], [6.731, 4.056, 2.369], [10.335, 4.587, 0.599]], "O": [[6.799, 4.351, 8.635], [5.512, 6.41, 9.609], [2.025, 0.011, 7.817], [6.828, 4.179, 5.558], [2.252, 1.757, 3.469], [7.646, 0.114, 4.11], [2.308, 6.402, 0.198], [2.803, 7.117, 5.493], [2.303, 4.202, 4.101], [7.224, 8.868, 6.47], [5.046, 4.582, 2.709], [4.472, 1.148, 8.831], [8.159, 10.446, 1.365], [5.698, 10.141, 0.854], [2.758, 7.165, 8.208], [10.291, 0.146, 0.031], [5.905, 6.434, 7.118], [2.321, 10.312, 1.392], [7.551, 7.731, 0.064], [0.15, 4.495, 2.311], [8.361, 7.752, 2.67], [0.276, 8.68, 1.977], [0.999, 5.316, 7.167], [7.766, 1.553, 9.255], [5.37, 2.215, 3.941], [10.164, 4.562, 4.811], [3.627, 9.049, 10.091], [9.124, 0.328, 6.834], [8.887, 3.82, 10.448], [7.977, 4.683, 3.426], [0.603, 8.33, 9.942], [5.782, 7.07, 4.47], [0.341, 6.929, 4.247], [10.485, 2.027, 1.752], [6.705, 1.801, 6.993], [0.929, 4.442, 9.732], [6.603, 5.05, 0.929], [7.332, 2.432, 1.873], [8.943, 3.514, 7.016], [5.53, 9.486, 3.504], [8.788, 9.293, 8.791], [4.487, 8.9, 6.265], [4.507, 4.225, 6.807], [0.296, 0.463, 4.249], [9.224, 6.496, 8.427], [4.472, 7.382, 1.482], [9.563, 6.216, 0.772], [2.38, 9.705, 5.005], [2.504, 8.036, 3.016], [8.206, 6.668, 5.42], [9.393, 9.009, 4.976], [2.356, 2.92, 8.178], [3.587, 1.45, 6.053], [2.967, 3.993, 1.185], [10.398, 1.85, 8.727], [4.646, 1.73, 1.613], [9.062, 2.275, 4.519], [2.252, 1.849, 10.481], [4.048, 4.428, 9.513], [5.95, 9.144, 8.612], [0.483, 8.414, 7.163], [1.035, 2.298, 5.83]], "Zr": [[1.541, 5.595, 5.242], [0.474, 3.299, 7.483], [5.559, 8.302, 0.005], [8.769, 1.741, 0.553], [7.414, 8.563, 4.227], [0.029, 10.424, 8.45], [5.282, 2.711, 5.893], [4.423, 5.449, 0.789], [0.725, 8.943, 3.9], [3.936, 0.53, 0.124], [0.409, 2.847, 3.701], [7.315, 0.025, 7.938], [9.435, 6.003, 3.084], [9.247, 8.75, 0.632], [6.313, 0.706, 2.536], [2.276, 8.251, 0.973], [4.099, 8.252, 4.209], [7.769, 5.719, 9.961], [2.592, 8.654, 6.992], [9.07, 7.856, 6.947], [1.075, 6.526, 9.018], [3.677, 3.07, 2.826]]}}, "structure_relaxed_by_dft": {"cubic_cell_side_angstrom": 10.508, "positions_angstrom": {"Al": [[2.548, 3.527, 9.895], [1.117, 0.956, 0.954], [5.156, 5.102, 8.253], [5.741, 8.151, 7.179], [2.09, 0.989, 5.062], [3.135, 1.435, 7.765], [6.567, 5.898, 5.556], [9.158, 0.494, 5.003], [8.55, 3.817, 5.222], [7.65, 2.942, 8.074], [6.735, 4.057, 2.367], [10.336, 4.593, 0.603]], "O": [[6.796, 4.352, 8.635], [5.496, 6.407, 9.607], [2.023, 0.016, 7.822], [6.828, 4.173, 5.562], [2.247, 1.751, 3.461], [7.646, 0.111, 4.106], [2.326, 6.404, 0.188], [2.783, 7.127, 5.477], [2.315, 4.2, 4.091], [7.221, 8.863, 6.467], [5.052, 4.575, 2.714], [4.474, 1.148, 8.82], [8.15, 10.447, 1.351], [5.695, 10.136, 0.844], [2.791, 7.16, 8.193], [10.294, 0.149, 0.031], [5.905, 6.429, 7.115], [2.326, 10.312, 1.401], [7.54, 7.729, 0.067], [0.152, 4.495, 2.315], [8.348, 7.759, 2.664], [0.261, 8.69, 1.982], [1.0, 5.32, 7.165], [7.757, 1.555, 9.251], [5.365, 2.203, 3.939], [10.164, 4.556, 4.821], [3.615, 9.04, 10.091], [9.123, 0.321, 6.832], [8.889, 3.823, 10.439], [7.982, 4.671, 3.432], [0.609, 8.32, 9.939], [5.78, 7.061, 4.472], [0.335, 6.923, 4.236], [10.482, 2.027, 1.749], [6.706, 1.795, 6.99], [0.934, 4.451, 9.73], [6.6, 5.048, 0.929], [7.332, 2.438, 1.867], [8.934, 3.511, 7.017], [5.524, 9.485, 3.499], [8.786, 9.287, 8.789], [4.489, 8.888, 6.25], [4.508, 4.218, 6.814], [0.291, 0.463, 4.243], [9.217, 6.488, 8.428], [4.482, 7.376, 1.508], [9.545, 6.209, 0.789], [2.375, 9.709, 5.005], [2.488, 8.033, 3.011], [8.2, 6.662, 5.404], [9.388, 9.003, 4.98], [2.35, 2.921, 8.174], [3.579, 1.453, 6.049], [2.961, 3.989, 1.183], [10.389, 1.86, 8.734], [4.644, 1.732, 1.603], [9.058, 2.272, 4.526], [2.248, 1.846, 10.468], [4.054, 4.415, 9.51], [5.941, 9.13, 8.611], [0.494, 8.392, 7.166], [1.039, 2.292, 5.83]], "Zr": [[1.537, 5.591, 5.232], [0.47, 3.303, 7.477], [5.549, 8.295, 0.012], [8.769, 1.758, 0.541], [7.409, 8.562, 4.227], [0.03, 10.424, 8.451], [5.283, 2.704, 5.893], [4.421, 5.445, 0.793], [0.725, 8.941, 3.9], [3.932, 0.53, 0.121], [0.4, 2.835, 3.696], [7.305, 0.017, 7.94], [9.424, 6.011, 3.075], [9.227, 8.759, 0.635], [6.308, 0.706, 2.528], [2.253, 8.251, 0.973], [4.105, 8.237, 4.186], [7.767, 5.721, 9.954], [2.592, 8.654, 6.98], [9.073, 7.841, 6.943], [1.101, 6.523, 8.998], [3.678, 3.067, 2.829]]}}, "run_times": ["melt and quench on the learned potential PET-MAD-S 1.6 (with VASP's single points, to correct its pressure), 6 runs (96 to 104 atoms): 3,636 to 10,516 s each on 4 vCPUs (AMD EPYC, Intel Xeon).", "r²SCAN+rVV10 relaxation in VASP, 6 runs (96 to 104 atoms): 202 to 624 s each on 16 vCPUs (AMD EPYC, Intel Xeon).", "r²SCAN response to a field in VASP, 4 runs (96 to 104 atoms): 701 to 1,647 s each on 16 vCPUs (AMD EPYC, Intel Xeon).", "r²SCAN+rVV10 force constants in VASP, 4 runs (96 to 104 atoms): 539 to 858 s each on 16 vCPUs (AMD EPYC).", "r²SCAN+rVV10 elastic constants in VASP, 6 runs (96 to 104 atoms): 562 to 1,683 s each on 16 vCPUs (AMD EPYC, Intel Xeon).", "HSE06 levels in VASP, 4 runs (96 to 104 atoms): 289 to 324 s each on 16 vCPUs (AMD EPYC).", "r²SCAN optical spectrum in VASP, 4 runs (96 to 104 atoms): 446 to 859 s each on 16 vCPUs (AMD EPYC, Intel Xeon)."]}